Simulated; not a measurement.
{"formula": "SrPuH2Cl8", "space_group": "C2/m", "property": "electric field gradients and quadrupole couplings", "method": {"name": "r²SCAN+rVV10", "program": "dft", "known_error": "In our tests on 74 crystals, none a known magnet or with a U, 83 quadrupole couplings lay typically 10% from the measured ones, but small ones can be far off, and in four salts with nearly degenerate d orbitals Fe's Mössbauer splittings were mostly 1.6 to 3 times too large."}, "notes": ["The gradients are for atoms at rest. Vzz is the tensor's principal value of largest size. A coupling is the size of eQVzz/h, for the isotope's tabulated quadrupole moment Q (Stone, IAEA, INDC(NDS)-0833, 2021). A site's number counts its element's sites in the structure's order.", "Spin–orbit coupling is left out, which can move the gradients at and beside Pu. In our tests it moved some heavy elements' by next to nothing, and Bi's in Bi₂Se₃ by over half.", "The gradients are those of the magnetic state, whose order, uneven filling of the orbitals or slight distortion can give a site a gradient or an asymmetry that the structure's symmetry forbids. Where it makes a site's atoms differ, the largest is given. An NQR line leaves out the hyperfine field of that order, which would split it.", "Our tests had no ²H.", "The remaining notes are on the crystal's structure and ground state.", "A partly filled 5f shell has several states in r²SCAN, and a calculation can end in one that is up to 0.1 eV per atom above the lowest, with another gap and another ranking of the magnetic orders.", "r²SCAN puts the filled 5f levels of plutonium too high and the empty ones too low, so the real gap may be much wider than r²SCAN's, as it was by 1.5 to 2 eV in our tests of three dioxides.", "r²SCAN+rVV10 can choose the wrong magnetic order, or give one to a crystal that really has none."], "caution": "The crystal's structure or ground state is in some doubt; see the notes after the results.", "structure": {"cell": {"a": 10.466, "b": 7.406, "c": 8.364, "beta": 93.69}, "sites": [["Sr", "2a", 0, 0, 0], ["Pu", "2c", 0, 0, 0.5], ["H", "4i", 0.2706, 0, 0.793], ["Cl", "4i", 0.2448, 0, 0.5477], ["Cl", "4i", 0.2835, 0, 0.9531], ["Cl", "8j", 0.0007, 0.2393, 0.7317]], "relaxed_in": "r²SCAN+rVV10", "starting_structure": "a calculated one from the Alexandria database"}, "values": {"sites": {"Sr": {"Vzz_1e21_V_per_m2": -6.24, "asymmetry": 0.7, "isotope": "87Sr", "quadrupole_coupling_size_MHz": 46.1, "highest_NQR_line_MHz": 7.36}, "Pu": {"Vzz_1e21_V_per_m2": null}, "H": {"Vzz_1e21_V_per_m2": 1.66, "asymmetry": 0.04, "isotope": "2H", "quadrupole_coupling_size_MHz": 0.115, "highest_NQR_line_MHz": 0.087}, "Cl1": {"Vzz_1e21_V_per_m2": -6.59, "asymmetry": 0.43, "Vzz_axis": "along b", "isotope": "35Cl", "quadrupole_coupling_size_MHz": 13.0, "highest_NQR_line_MHz": 6.71}, "Cl2": {"Vzz_1e21_V_per_m2": 25.1, "asymmetry": 0.18, "Vzz_axis": "along c (towards a neighbouring H)", "isotope": "35Cl", "quadrupole_coupling_size_MHz": 49.6, "highest_NQR_line_MHz": 24.9}, "Cl3": {"Vzz_1e21_V_per_m2": 4.83, "asymmetry": 0.73, "Vzz_axis": "towards a neighbouring Pu", "isotope": "35Cl", "quadrupole_coupling_size_MHz": 9.54, "highest_NQR_line_MHz": 5.17}}}, "ground_state": {"method": "r²SCAN+rVV10", "program": "dft", "energy_above_hull_meV_per_atom": 55, "magnetic_order": "ferromagnetic", "kind_of_order_is_decided_in_this_method": false}, "notes_on_the_results": {"notes": ["In 10²¹ V/m², Vzz comes out as −37.4 (asymmetry 0.20) at Pu. That isn't given as a value, since the f shell may be partly filled, and this calculation can't be relied on for which of its orbitals are filled.", "By Löwdin's projections, Cl1's p orbital along the axis of Vzz holds 1.85 electrons, and the two across it 1.74 each on average; Cl2's p orbital along the axis of Vzz holds 1.44 electrons, and the two across it 1.93 each on average; Cl3's p orbital along the axis of Vzz holds 1.73 electrons, and the two across it 1.82 each on average. These counts move charge from anions to cations, so they compare only between sites with like neighbours, and to about 0.03 electron. In our tests such counts followed large changes of a gradient, but not always those of about 10%.", "The remaining notes are on the crystal's structure and ground state.", "The crystal's relaxation moved far from the starting structure.", "The crystal's relaxation began in space group P-1 with 12 atoms in the primitive cell, and ended within 0.03 Å of the higher symmetry of space group C2/m.", "The ground state's moments on plutonium are the spins alone, without the orbital moments that spin–orbit coupling brings. The real moments on plutonium, and their order, may be quite different, or they may vanish.", "The magnetic order is undecided, since the lowest states are too close to rank with confidence.", "The gap depends on the order: in r²SCAN+rVV10 and on the same k-points, another state, with opposed spins and no net moment, has a gap that is 0.05 eV wider."]}, "run_times": {"this_property": ["r²SCAN+rVV10 single point with electric field gradients (12 atoms, 144 k-points, spin-polarised): 84 s on 16 vCPUs (Intel Xeon).", "r²SCAN+rVV10 single point (12 atoms, 144 k-points, spin-polarised): 1.7 min on 16 vCPUs (Intel Xeon).", "Together these used 49 vCPU-minutes."]}}